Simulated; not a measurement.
{"formula": "Sr2Zn2As3", "space_group": "C2/m", "property": "shifts of the vibrations at Γ with pressure", "method": {"name": "harmonic modes at Γ, from force constants by perturbation theory in r²SCAN, in cells with 1% less and more volume, with the shape and atoms relaxed", "program": "The DFT code, with our own scripts for the modes and their slopes", "known_error": "In our tests on 14 insulators without moments, half of 62 measured slopes, all under 10 cm⁻¹ per GPa, were met within 0.4, and nine in ten within 1.1."}, "notes": ["A Grüneisen parameter is −d ln ν/d ln V, and a slope is that times the frequency over the bulk modulus, both at zero pressure and 0 K.", "In our tests, two codes' Grüneisen parameters differed by up to 0.15 for lines above 170 cm⁻¹, and mostly by up to 0.4 for those from 90 to 150, and none under 90 was compared. For a line near 90 cm⁻¹ that pressure softens fast, they were −5.9 and −4.4.", "Polar modes are taken at their transverse frequencies.", "The cell's angles change too, so the axes' changes needn't add up to the volume's."], "caution": "The crystal's structure or ground state is in some doubt; see the notes after the results.", "values": {"highest_mode_slope_cm-1_per_GPa": 5.5, "highest_mode_gruneisen_parameter": 1.25, "least_gruneisen_parameter_of_modes_from_50_cm-1": 0.6, "modes": [{"frequency_cm-1": 63, "symmetry": "Bg", "allowed_in": "Raman", "gruneisen_parameter": 1.0, "slope_cm-1_per_GPa": 1.1, "kinetic_energy_and_motion": "As 53%, Sr 29%, Zn 19%"}, {"frequency_cm-1": 63, "symmetry": "Ag", "allowed_in": "Raman", "gruneisen_parameter": 1.4, "slope_cm-1_per_GPa": 1.6, "kinetic_energy_and_motion": "Zn 55%, As 35%"}, {"frequency_cm-1": 65, "symmetry": "Bg", "allowed_in": "Raman", "gruneisen_parameter": 0.6, "slope_cm-1_per_GPa": 0.7, "kinetic_energy_and_motion": "Zn 43%, As 41%, Sr 16%"}, {"frequency_cm-1": 72, "symmetry": "Bu", "allowed_in": "infrared", "gruneisen_parameter": 2.5, "slope_cm-1_per_GPa": 3.4, "kinetic_energy_and_motion": "Sr 57%, Zn 29%"}, {"frequency_cm-1": 81, "symmetry": "Au", "allowed_in": "infrared", "gruneisen_parameter": 1.1, "slope_cm-1_per_GPa": 1.7, "kinetic_energy_and_motion": "As 49%, Zn 41%"}, {"frequency_cm-1": 83, "symmetry": "Ag", "allowed_in": "Raman", "gruneisen_parameter": 2.0, "slope_cm-1_per_GPa": 3.0, "kinetic_energy_and_motion": "Sr 38%, Zn 37%, As 25%"}, {"frequency_cm-1": 83, "symmetry": "Bg", "allowed_in": "Raman", "gruneisen_parameter": 1.7, "slope_cm-1_per_GPa": 2.6, "kinetic_energy_and_motion": "As 62%, Zn 35%"}, {"frequency_cm-1": 88, "symmetry": "Au", "allowed_in": "infrared", "gruneisen_parameter": 1.6, "slope_cm-1_per_GPa": 2.5, "kinetic_energy_and_motion": "Sr 51%, As 36%"}, {"frequency_cm-1": 92, "symmetry": "Ag", "allowed_in": "Raman", "gruneisen_parameter": 1.5, "slope_cm-1_per_GPa": 2.5, "kinetic_energy_and_motion": "Sr 41%, As 31%, Zn 28%"}, {"frequency_cm-1": 96, "symmetry": "Ag", "allowed_in": "Raman", "gruneisen_parameter": 1.5, "slope_cm-1_per_GPa": 2.7, "kinetic_energy_and_motion": "Sr 76%"}, {"frequency_cm-1": 102, "symmetry": "Au", "allowed_in": "infrared", "gruneisen_parameter": 1.8, "slope_cm-1_per_GPa": 3.3, "kinetic_energy_and_motion": "Sr 49%, Zn 34%, As 17%"}, {"frequency_cm-1": 102, "symmetry": "Bu", "allowed_in": "infrared", "gruneisen_parameter": 0.9, "slope_cm-1_per_GPa": 1.8, "kinetic_energy_and_motion": "As 50%, Zn 30%, Sr 20%"}, {"frequency_cm-1": 103, "symmetry": "Bu", "allowed_in": "infrared", "gruneisen_parameter": 1.6, "slope_cm-1_per_GPa": 3.0, "kinetic_energy_and_motion": "Zn 52%, Sr 26%, As 22%"}, {"frequency_cm-1": 106, "symmetry": "Bg", "allowed_in": "Raman", "gruneisen_parameter": 1.9, "slope_cm-1_per_GPa": 3.8, "kinetic_energy_and_motion": "Sr 81%"}, {"frequency_cm-1": 108, "symmetry": "Ag", "allowed_in": "Raman", "gruneisen_parameter": 1.2, "slope_cm-1_per_GPa": 2.4, "kinetic_energy_and_motion": "Zn 59%, As 26%, Sr 15%"}, {"frequency_cm-1": 118, "symmetry": "Bg", "allowed_in": "Raman", "gruneisen_parameter": 1.9, "slope_cm-1_per_GPa": 4.1, "kinetic_energy_and_motion": "Sr 65%, As 22%"}, {"frequency_cm-1": 119, "symmetry": "Bu", "allowed_in": "infrared", "gruneisen_parameter": 1.4, "slope_cm-1_per_GPa": 3.1, "kinetic_energy_and_motion": "Zn 64%, Sr 20%, As 16%"}, {"frequency_cm-1": 122, "symmetry": "Bu", "allowed_in": "infrared", "gruneisen_parameter": 1.9, "slope_cm-1_per_GPa": 4.3, "kinetic_energy_and_motion": "Sr 58%, As 33%"}, {"frequency_cm-1": 124, "symmetry": "Ag", "allowed_in": "Raman", "gruneisen_parameter": 1.4, "slope_cm-1_per_GPa": 3.3, "kinetic_energy_and_motion": "Zn 47%, Sr 27%, As 26%"}, {"frequency_cm-1": 131, "symmetry": "Ag", "allowed_in": "Raman", "gruneisen_parameter": 1.7, "slope_cm-1_per_GPa": 4.1, "kinetic_energy_and_motion": "Sr 74%, As 21%"}, {"frequency_cm-1": 131, "symmetry": "Bu", "allowed_in": "infrared", "gruneisen_parameter": 1.7, "slope_cm-1_per_GPa": 4.2, "kinetic_energy_and_motion": "As 50%, Sr 40%"}, {"frequency_cm-1": 133, "symmetry": "Au", "allowed_in": "infrared", "gruneisen_parameter": 2.0, "slope_cm-1_per_GPa": 4.9, "kinetic_energy_and_motion": "Sr 48%, As 44%"}, {"frequency_cm-1": 143, "symmetry": "Bu", "allowed_in": "infrared", "gruneisen_parameter": 2.4, "slope_cm-1_per_GPa": 6.4, "kinetic_energy_and_motion": "As 60%, Sr 25%; stretches Zn–As"}, {"frequency_cm-1": 146, "symmetry": "Ag", "allowed_in": "Raman", "gruneisen_parameter": 1.3, "slope_cm-1_per_GPa": 3.6, "kinetic_energy_and_motion": "Sr 63%, As 23%"}, {"frequency_cm-1": 152, "symmetry": "Bu", "allowed_in": "infrared", "gruneisen_parameter": 1.7, "slope_cm-1_per_GPa": 4.7, "kinetic_energy_and_motion": "Sr 52%, As 39%"}, {"frequency_cm-1": 154, "symmetry": "Ag", "allowed_in": "Raman", "gruneisen_parameter": 1.8, "slope_cm-1_per_GPa": 5.0, "kinetic_energy_and_motion": "As 54%, Zn 33%; stretches Zn–As"}, {"frequency_cm-1": 159, "symmetry": "Bu", "allowed_in": "infrared", "gruneisen_parameter": 1.3, "slope_cm-1_per_GPa": 3.9, "kinetic_energy_and_motion": "As 58%, Zn 26%, Sr 16%"}, {"frequency_cm-1": 170, "symmetry": "Au", "allowed_in": "infrared", "gruneisen_parameter": 1.92, "slope_cm-1_per_GPa": 6.0, "kinetic_energy_and_motion": "As 54%, Zn 42%; stretches Zn–As"}, {"frequency_cm-1": 172, "symmetry": "Ag", "allowed_in": "Raman", "gruneisen_parameter": 1.59, "slope_cm-1_per_GPa": 5.0, "kinetic_energy_and_motion": "As 67%, Sr 19%; stretches Zn–As"}, {"frequency_cm-1": 173, "symmetry": "Bg", "allowed_in": "Raman", "gruneisen_parameter": 1.92, "slope_cm-1_per_GPa": 6.1, "kinetic_energy_and_motion": "As 60%, Zn 37%; stretches Zn–As"}, {"frequency_cm-1": 180, "symmetry": "Bu", "allowed_in": "infrared", "gruneisen_parameter": 1.36, "slope_cm-1_per_GPa": 4.5, "kinetic_energy_and_motion": "As 60%, Zn 36%; stretches Zn–As"}, {"frequency_cm-1": 187, "symmetry": "Ag", "allowed_in": "Raman", "gruneisen_parameter": 1.26, "slope_cm-1_per_GPa": 4.3, "kinetic_energy_and_motion": "As 74%, Zn 18%; stretches Zn–As"}, {"frequency_cm-1": 190, "symmetry": "Au", "allowed_in": "infrared", "gruneisen_parameter": 1.83, "slope_cm-1_per_GPa": 6.4, "kinetic_energy_and_motion": "As 58%, Zn 38%; stretches Zn–As"}, {"frequency_cm-1": 190, "symmetry": "Bg", "allowed_in": "Raman", "gruneisen_parameter": 1.84, "slope_cm-1_per_GPa": 6.4, "kinetic_energy_and_motion": "As 54%, Zn 41%; stretches Zn–As"}, {"frequency_cm-1": 193, "symmetry": "Bu", "allowed_in": "infrared", "gruneisen_parameter": 1.14, "slope_cm-1_per_GPa": 4.1, "kinetic_energy_and_motion": "As 63%, Zn 29%; stretches Zn–As"}, {"frequency_cm-1": 200, "symmetry": "Ag", "allowed_in": "Raman", "gruneisen_parameter": 1.16, "slope_cm-1_per_GPa": 4.3, "kinetic_energy_and_motion": "As 60%, Zn 29%; stretches Zn–As"}, {"frequency_cm-1": 208, "symmetry": "Ag", "allowed_in": "Raman", "gruneisen_parameter": 1.15, "slope_cm-1_per_GPa": 4.4, "kinetic_energy_and_motion": "As 49%, Zn 49%; stretches Zn–As"}, {"frequency_cm-1": 211, "symmetry": "Bu", "allowed_in": "infrared", "gruneisen_parameter": 1.13, "slope_cm-1_per_GPa": 4.4, "kinetic_energy_and_motion": "As 49%, Zn 42%; stretches Zn–As"}, {"frequency_cm-1": 241, "symmetry": "Ag", "allowed_in": "Raman", "gruneisen_parameter": 1.25, "slope_cm-1_per_GPa": 5.5, "kinetic_energy_and_motion": "As 94%; stretches As–As"}], "bulk_modulus_GPa": 54, "percent_change_of_axes_for_1_percent_of_volume": {"a": 0.35, "b": 0.29, "c": 0.31}}, "structure": {"cell": {"a": 16.28, "b": 4.28, "c": 11.967, "beta": 126.31}, "sites": [["Sr", "4i", 0.1069, 0, 0.4505], ["Sr", "4i", 0.2337, 0, 0.8369], ["Zn", "4i", 0.0879, 0, 0.1493], ["Zn", "4i", 0.4618, 0, 0.187], ["As", "4i", 0.109, 0, 0.9563], ["As", "4i", 0.3498, 0, 0.7059], ["As", "4i", 0.4252, 0, 0.3751]], "relaxed_in": "r²SCAN", "starting_structure": "a measured one from the Crystallography Open Database"}, "ground_state": {"method": "r²SCAN", "program": "dft", "energy_above_hull_meV_per_atom": 0, "magnetic_order": "none"}, "notes_on_the_results": {"notes": ["A separate calculation of its harmonic spectrum, by frozen waves, found no imaginary mode at its own wavevectors.", "The remaining notes are on the crystal's structure and ground state.", "In r²SCAN, a gap as narrow as this crystal's is often half the real one, or less."]}, "run_times": {"this_property": ["r²SCAN relaxation in a fixed cell, 7 runs (14 atoms, 120 k-points): from 9 s (1 step) to 22 s (4 steps) on 16 vCPUs (AMD EPYC), summing to 2.1 min.", "r²SCAN DFPT Γ-point phonons with their ground state, 3 runs (14 atoms, 120 k-points): 54 to 65 s each on 16 vCPUs (AMD EPYC), summing to 3.0 min.", "Together these used 80 vCPU-minutes."]}}